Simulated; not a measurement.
{"formula": "TiPdAs", "space_group": "P-62m", "property": "electric field gradients and quadrupole couplings", "method": {"name": "r²SCAN", "program": "dft", "known_error": "In our tests on 74 crystals, none a known magnet or with a U, 83 quadrupole couplings lay typically 10% from the measured ones, but small ones can be far off, and in four salts with nearly degenerate d orbitals Fe's Mössbauer splittings were mostly 1.6 to 3 times too large."}, "notes": ["The gradients are for atoms at rest. Vzz is the tensor's principal value of largest size. A coupling is the size of eQVzz/h, for the isotope's tabulated quadrupole moment Q (Stone, IAEA, INDC(NDS)-0833, 2021). A site's number counts its element's sites in the structure's order.", "The gradients are those of the magnetic state, whose order, uneven filling of the orbitals or slight distortion can give a site a gradient or an asymmetry that the structure's symmetry forbids. Where it makes a site's atoms differ, the largest is given. An NQR line leaves out the hyperfine field of that order, which would split it.", "The remaining notes are on the crystal's structure and ground state.", "r²SCAN can give a metal moments that are too large, or that the real one lacks, and can choose the wrong order."], "caution": "Some of these results are doubtful; see the notes after them.", "values": {"sites": {"Ti": {"Vzz_1e21_V_per_m2": 1.91, "asymmetry": 0.06, "isotope": "49Ti", "quadrupole_coupling_size_MHz": 11.4, "highest_NQR_line_MHz": 2.44}, "Pd": {"Vzz_1e21_V_per_m2": null}, "As1": {"Vzz_1e21_V_per_m2": 4.03, "asymmetry": 0.0, "Vzz_axis": "along c", "isotope": "75As", "quadrupole_coupling_size_MHz": 30.3, "highest_NQR_line_MHz": 15.1}, "As2": {"Vzz_1e21_V_per_m2": -5.99, "asymmetry": 0.0, "Vzz_axis": "along c", "isotope": "75As", "quadrupole_coupling_size_MHz": 45.0, "highest_NQR_line_MHz": 22.5}}}, "structure": {"cell": {"a": 6.536, "c": 3.847}, "sites": [["Ti", "3f", 0.4109, 0, 0], ["Pd", "3g", 0.7404, 0, 0.5], ["As", "1a", 0, 0, 0], ["As", "2d", "1/3", "2/3", 0.5]], "relaxed_in": "r²SCAN", "starting_structure": "a calculated one from the Materials Project"}, "ground_state": {"method": "r²SCAN", "program": "dft", "energy_above_hull_meV_per_atom": 36, "magnetic_order": "antiferromagnetic"}, "notes_on_the_results": {"notes": ["In 10²¹ V/m², Vzz comes out as −1.99 (asymmetry 0.24) at Pd. That isn't given as a value, since it's what is left of large parts that cancel, on which our codes have disagreed.", "By Löwdin's projections, As1's p orbital along the axis of Vzz holds 1.29 electrons, and the two across it 1.31 each on average; As2's p orbital along the axis of Vzz holds 1.37 electrons, and the two across it 1.30 each on average. These counts move charge from anions to cations, so they compare only between sites with like neighbours, and to about 0.03 electron. In our tests an imbalance of under 0.2 electron followed the gradient poorly.", "At Ti, a coarser mesh of k-points may change the gradient by up to a quarter, or by 0.04 × 10²¹ V/m² where it is small.", "The remaining notes are on the crystal's structure and ground state.", "The ground state's bands, in r²SCAN, touch or overlap only slightly, and that functional can close a real gap."]}, "run_times": {"this_property": ["r²SCAN single point with electric field gradients, 2 runs (18 atoms, spin-polarised): 35 s (448 k-points) and 60 s (900 k-points) on 16 vCPUs (AMD EPYC).", "r²SCAN single point (18 atoms, 448 k-points, spin-polarised): 51 s on 16 vCPUs (AMD EPYC).", "Together these used 39 vCPU-minutes."]}}